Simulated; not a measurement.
{"film": "amorphous In–Ga–Zn oxide (In:Ga:Zn = 10:1:1)", "defect": "one added H", "method": "Plane-wave PAW DFT in VASP 6.6.1, with the potentials In_d, Ga_d_GW, Zn, O and H, at 450 eV, in a periodic amorphous cell of about 72 metal atoms, made self-consistent at the one k-point (¼, ¼, ¼). Each run begins with a rough one in PBEsol, which in a charged cell gives a BRMIX warning, as it starts from neutral atoms. Every run is a single point at a structure that r²SCAN relaxed in our DFT code, in a cell that a learned potential had quenched. A defect's structure is a minimum from a search about one site. It needn't be the lowest there, nor its charge the stable one. The cell has one defect for about 100 O, and a uniform background cancels any charge. Its O are matched to the perfect film's by the least movement, which also names any vacant site, and a distance from the defect is from the nearest of that site and its H. r²SCAN and LAK are meta-GGAs, and HSE06 is a screened hybrid. A shift is a core electron's binding energy, as XPS sees it, less its element's mean in the perfect cell. An initial-state shift has no hole, and is that of the depth of r²SCAN's 1s level, for the metals too. A shift with the hole comes from the cost in total energy of taking an electron from one atom's O 1s, In 3d, Ga 2p or Zn 2p shell and out of the cell, while the valence electrons relax, without spin, and the atoms and the other core electrons are held. That cost less the 1s level's depth is set against its mean over eight O, or two atoms of that metal, drawn at random from the perfect cell, and the difference is added to the initial-state shift. A defect's cell is aligned with the perfect one on the levels of the half of the atoms that lie furthest from the defect. The atoms described are any hydroxyl's O, the nearest metal to any H on metal and, where electrons are trapped, the nearby metal or pair of metals whose spheres gain most s electrons in r²SCAN. Beside an H, those must also match the metals that hold the electrons in our DFT code. If that leaves no O or no metal, the most changed one is added, which is that within 4 Å whose 1s level the defect moves most, up or down. In, Ga and Zn count as bonded to O within 2.65, 2.35 and 2.5 Å, and to H within 2.45, 2.2 and 2.25, and H to O within 1.3.", "film's_making": "The film is modelled by 7 cubic, periodic and stoichiometric cells of 177 atoms, with no surface and no hydrogen of their own. A learned potential cooled each from a melt, at 30 K/ps from 1,900 to 700 K, at no pressure. Most compositions were cooled more slowly, but those like this one then tend to crystallise. 1 more of this film's cells was dropped for beginning to crystallise. r²SCAN relaxed the cells to zero pressure, though a cube keeps a shear stress of about 1 GPa, and aged them: it put a vacancy (neutral, and +2) or a proton at each O, or a hydride beside each metal atom, relaxed, undid that and relaxed again, and kept any form that was over 0.04 eV lower with no O–O or metal–metal bond. A wider search can still find lower ones. A sputtered or ALD film isn't made so, and its structure may differ.", "known_errors": "An initial-state shift can have the wrong sign beside a defect: in our first 450 or so defects, r²SCAN's hole added 0.4 to 1.0 eV at a hydroxyl, and took 0.3 to 1.0 eV from a metal with trapped electrons, 0.2 ± 0.1 from a hydride's metal and 0.1 ± 0.2 from an O beside a vacancy. Beside a charged defect that was alone, with no free carriers, the shifts would be roughly 0.2 eV higher for each positive charge and lower for each negative one, which can be 100% of them, and that isn't added. The few drawn atoms leave the zero of the shifts with a hole unsure by about 0.04 eV, or 8% of a shift of 0.5 eV. In five defects' cells, a cutoff of 600 eV or four k-points moved r²SCAN's shifts by at most 0.01 eV, or 2% of their mean size. Between gases, such shifts were within about 5% of those of PySCF with all electrons, though each metal had only two or three gases. No larger cell was tried, and no second code has repeated a film.", "lab_check": "Against hydroxyls' measured O 1s shifts in eight crystalline hydroxides and oxyhydroxides, r²SCAN's were 14% (0.16 eV) off on average, mostly too small, which passes our bar of 25%. LAK's and HSE06's were 12% off. In amorphous InGaZnO₄, ZnGa₂O₄ and ZnAl₂O₄, seven separations of O 1s from a metal's line, less the same in that metal's own oxide, were 92% (0.23 eV) off in r²SCAN, which misses that bar, though the sources themselves scatter by 0.1 to 0.3 eV. The shifts of metal–metal bonds in GaSe and InSe had the right sign and were 33% too small, but are too few for a test. No shift at a vacancy or a hydride was checked.", "series": "XPS shifts: added H atoms in amorphous In–Ga–Zn oxide (In:Ga:Zn = 10:1:1)", "cell": {"name": "cell 7, site 153, from a later search", "atoms_with_no_defect": "In60 Ga6 Zn6 O105", "side_Å": 13.43, "film's_density_g/cm³": 6.57}, "charge": "−1", "hydrogen_is": "H on metal", "atoms_within_4_Å_of_the_defect_or_described_below,_by_their_numbers_in_this_cell,_xyz_in_Å": "H 177: 0.00 0.00 0.00; In 29: -0.61 -1.07 1.24; Zn 69: 1.75 1.23 -0.49; O 100: 0.02 -2.24 -1.60; O 171: 2.42 0.45 1.25; O 115: 0.53 2.51 -1.31; O 153: 2.41 -0.08 -1.77; O 93: -0.34 0.47 2.96; Ga 64: 1.83 -1.77 -1.62; O 172: -2.00 -0.13 -2.28; In 36: -1.30 1.77 -2.19; O 101: -2.09 2.35 -0.31; O 156: -2.62 -0.74 1.92; O 76: 0.92 -1.96 2.55; O 95: 2.05 -2.80 -0.07; O 110: -0.89 -3.21 0.97; In 19: -0.51 3.44 0.36; In 43: 2.87 -1.57 1.78; O 176: 0.95 3.08 1.90; In 13: 1.73 1.48 3.08; In 26: -1.29 -1.97 -3.07", "about_this_form": ["This form came from a search for H on metal, which usually isn't the lowest at this charge: in r²SCAN a hydroxyl beside a metal–metal bond is often lower.", "The film doesn't go back once this defect is undone, so its changes include a lasting rearrangement."], "atoms": [{"line": "O 1s of atom 172", "is": "the most changed O within 4 Å", "neighbours_(and_how_many_O_each_metal_has)": "In at 2.03 Å (5 O), In at 2.03 Å (6 O), In at 2.12 Å (5 O)", "from_the_defect_Å": 3.04, "in_the_perfect_film": "In at 2.02 Å (5 O), In at 2.02 Å (5 O), In at 2.05 Å (6 O)", "moved_from_there_Å": 0.6, "initial-state_shift_in_r²SCAN_eV": -0.54, "of_which_the_change_from_the_perfect_film_eV": -0.4, "shift_with_the_hole_eV": {"r²SCAN": -0.43, "LAK": -0.45, "HSE06": -0.44}}, {"line": "In 3d of atom 29", "is": "the nearest metal to an H on metal", "neighbours": "O at 2.15, 2.18, 2.20 and 2.33 Å; H at 1.74 Å; nearest metal Zn at 3.33 Å", "from_the_defect_Å": 1.74, "in_the_perfect_film": "O at 2.07, 2.15, 2.17, 2.21 and 2.31 Å; nearest metal Zn at 3.35 Å", "moved_from_there_Å": 0.09, "initial-state_shift_in_r²SCAN_eV": 0.47, "of_which_the_change_from_the_perfect_film_eV": 0.04, "shift_with_the_hole_eV": {"r²SCAN": 0.33, "LAK": 0.33, "HSE06": 0.32}}], "other_atoms_within_4_Å": {"columns": "the atom (and its neighbours), its distance from the defect in Å, its initial-state shift in r²SCAN, and the change in that from the perfect film, in eV", "rows": ["Zn 69 (4 O and 1 H, was 4 O) 2.19 -0.25 0.18", "O 100 (In2Ga) 2.75 0.09 0.21", "O 171 (In3Zn) 2.76 0.28 -0.06", "O 115 (In3Zn) 2.88 0.00 -0.07", "O 153 (InGaZn) 2.99 -0.32 0.34", "O 93 (In4) 3.02 -0.09 -0.21", "Ga 64 (4 O, was 5 O) 3.02 -0.34 0.03", "In 36 (5 O) 3.10 -0.54 0.00", "O 101 (In2Zn) 3.16 -0.14 -0.13", "O 156 (In3Zn) 3.33 0.41 -0.02", "O 76 (In4) 3.35 0.43 0.05", "O 95 (In3Ga) 3.47 0.07 0.18", "O 110 (In4) 3.47 0.00 0.13", "In 19 (5 O) 3.49 0.19 0.01", "In 43 (6 O) 3.72 0.69 -0.02", "O 176 (In4) 3.74 0.51 -0.03", "In 13 (6 O) 3.83 -0.05 -0.03", "In 26 (5 O, was 6 O) 3.87 0.06 -0.15"]}, "initial-state_shifts_in_r²SCAN_of_the_cell's_105_O": {"mean_change_from_the_perfect_film_of_the_12_within_4_Å_eV": 0.0, "greatest_eV": {"here": 0.67, "at_the_same_sites_in_the_perfect_film": 0.99}, "number_over_+0.8_eV": {"here": 0, "at_the_same_sites_in_the_perfect_film": 1}}, "rough_addition_to_the_shifts_beside_the_defect_if_it_were_alone,_with_no_background_or_free_carriers,_as_a_point_charge_in_the_film's_calculated_static_permittivity_eV": -0.17, "mean_seconds_for_one_hole_on_16_vCPUs,_with_the_last_two_starting_from_r²SCAN's_orbitals": {"the start in PBEsol": 214, "r²SCAN": 372, "LAK": 436, "HSE06": 2659}, "run_times": ["r²SCAN ground state, with core levels and field gradients, in VASP, 2 runs (177 to 178 atoms): 531 to 959 s each on 16 vCPUs (AMD EPYC, Intel Xeon).", "single points with a core hole in r²SCAN, then LAK, then HSE06, in VASP, 2 runs (178 atoms): 3,545 to 3,821 s each on 16 vCPUs (AMD EPYC, Intel Xeon).", "LAK ground state, with core levels and field gradients, in VASP (178 atoms): 869 s on 16 vCPUs (AMD EPYC).", "HSE06 ground state, with core levels and field gradients, in VASP (178 atoms): 2,992 s on 16 vCPUs (AMD EPYC)."]}